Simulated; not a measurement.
{"formula": "Li2IBr", "space_group": "P3m1", "property": "spin–orbit splittings at the band edges", "method": {"name": "r²SCAN with spin–orbit coupling", "program": "dft", "known_error": "In our tests on 11 semiconductors with no atom heavier than tellurium, r²SCAN's split-off energies were typically 5% under the measured ones (in Carrier and Wei, arXiv:cond-mat/0403409), while its gaps are usually too narrow, and its spin splittings have had only one test against measurement (Sakano et al., arXiv:1205.3005)."}, "notes": ["The bands, and so the gap, were made self-consistent with spin–orbit coupling, with no atom moved.", "The remaining notes are on the crystal's structure and ground state.", "The gap of a halide in r²SCAN+rVV10 is typically 25 to 35% too narrow, by our tests.", "With spin–orbit coupling a gap in r²SCAN+rVV10 is usually too narrow, so it needn't be nearer the real one than the gap without."], "caution": "Some of these results are doubtful; see the notes after them.", "structure": {"cell": {"a": 4.325, "c": 6.963}, "sites": [["Li", "1a", 0, 0, 0], ["Li", "1b", "1/3", "2/3", 0.4524], ["I", "1a", 0, 0, 0.6005], ["Br", "1b", "1/3", "2/3", 0.0937]], "relaxed_in": "r²SCAN+rVV10", "starting_structure": "a calculated one from the Materials Project"}, "values": {"r²SCAN_gap_without_the_coupling_eV": 4.77, "r²SCAN_gap_with_the_coupling_eV": 4.43, "valence_top_at": "Γ", "conduction_bottom_at": "Γ", "valence_spin_splitting_meV": 0, "valence_spin_splitting_coefficient_α_eV_Å": "under 0.05", "conduction_spin_splitting_meV": 0, "conduction_spin_splitting_coefficient_α_eV_Å": "under 0.05"}, "ground_state": {"method": "r²SCAN+rVV10", "program": "dft", "energy_above_hull_meV_per_atom": 19, "magnetic_order": "none"}, "notes_on_the_results": {"notes": ["Without the coupling, the valence edge at Γ has three levels within 471 meV. With it, the second pair of levels there lies 349 meV lower than the first, and the third 1.15 eV lower. The closest fit to one threefold level has a split-off energy of 894 meV. That doesn't count as a value, since levels so far apart may be unrelated, and fit by chance.", "Without the coupling, the conduction edge isn't a threefold level that lies clear of the other bands, so it gets no split-off energy.", "Spins at the valence edge: the band's two branches lie within 1 meV of each other. Near Γ they have no splitting that is linear in k, or one with a coefficient under 0.05 eV Å.", "Spins at the conduction edge: the band's two branches lie within 1 meV of each other. Near Γ they have no splitting that is linear in k, or one with a coefficient under 0.05 eV Å."]}, "run_times": {"this_property": ["r²SCAN single point, 2 runs (4 atoms): 6 s (108 k-points) and 7 s (450 k-points) on 4 vCPUs (Intel Xeon).", "r²SCAN single point with band energies, 2 runs (4 atoms, 108 k-points): 6 s (bands at 3 k-points) and 11 s (bands at 69 k-points) on 4 vCPUs (Intel Xeon).", "r²SCAN+SOC single point with band energies (4 atoms, 108 k-points, with a search for the band edges over many further k-points): 9 s on 16 vCPUs (Intel Xeon).", "Together these used 4.4 vCPU-minutes."]}}